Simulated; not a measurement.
{"formula": "Ba4BiAsBr2", "space_group": "P2/m", "property": "effective masses", "method": {"name": "r²SCAN+rVV10 without spin–orbit coupling or phonons, as the bare bands' conductivity masses, averaged over each edge's carriers at 300 K", "program": "The DFT code and BoltzTraP2 26.3.1", "known_error": "Without spin–orbit coupling, masses in compounds of Tl, Pb, Bi, Po or At can be far off, and in our tests on two lead chalcogenides were about four times the measured ones or more."}, "notes": ["A carrier's mass is the harmonic mean over directions.", "The distance to the next band is the least at one k-point, among the states within 0.1 eV of the edge.", "Spin–orbit coupling on its heavy atoms can change the masses markedly.", "Values are capped at 50 mₑ. A heavier mass is only rough, and the interpolation's noise can make it far too light.", "The remaining notes are on the crystal's structure and ground state.", "The ground state's two gaps alone don't show whether spin–orbit coupling has inverted the bands.", "Without spin–orbit coupling, the gap in r²SCAN+rVV10 of a compound of Pb, Bi or Po can be far wider than the real one, as it is in PbTe and Bi₂Te₃.", "With spin–orbit coupling a gap in r²SCAN+rVV10 is usually too narrow, unless the bands are inverted, so it needn't be nearer the real one than the gap without."], "structure": {"cell": {"a": 8.231, "b": 4.901, "c": 8.514, "beta": 110.2}, "sites": [["Ba", "2m", 0.2268, 0, 0.7321], ["Ba", "2n", 0.2318, 0.5, 0.2563], ["Bi", "1a", 0, 0, 0], ["As", "1f", 0, 0.5, 0.5], ["Br", "1e", 0.5, 0.5, 0], ["Br", "1g", 0.5, 0, 0.5]], "relaxed_in": "r²SCAN+rVV10", "starting_structure": "a calculated one from the Alexandria database"}, "values": {"electron_mass_mₑ": 0.45, "electron_masses_by_direction_mₑ": {"at 6° from the normal to the bc plane": 0.43, "along b": 0.45, "at 6° from c": 0.48}, "electron_density_of_states_mass_mₑ": 0.95, "effective_density_of_conduction_states_at_300_K_per_cm3": 2.3e+19, "conduction_bottom_at": "Γ", "distance_to_the_next_conduction_band_eV": 0.0, "hole_mass_mₑ": 1.0, "hole_masses_by_direction_mₑ": {"along b": 0.4, "along [101]": 2.4, "along [10−1]": "over 50"}, "hole_density_of_states_mass_mₑ": 2.2, "effective_density_of_valence_states_at_300_K_per_cm3": 8.4e+19, "valence_top_at": "Γ", "distance_to_the_next_valence_band_eV": 0.18}, "ground_state": {"method": "r²SCAN+rVV10", "program": "dft", "energy_above_hull_meV_per_atom": 38, "magnetic_order": "none"}, "notes_on_the_results": {"notes": ["Holes, whose edge lies at Γ: 0.40 mₑ along b, 2.40 along [101] and 85 along [10−1], with a harmonic mean of 1.03. Their density-of-states mass, with all bands and valleys, is 2.25 mₑ. At the edge's own wavevector, the next band lies 0.27 eV lower. Among the states within 0.1 eV of the edge, that vertical distance falls to about 0.18 eV."]}, "run_times": {"this_property": ["r²SCAN+rVV10 single point with band energies, 6 runs (8 atoms, 80 k-points): from 10 s (bands at 52 k-points) to 27 s (bands at 320 k-points) on 16 vCPUs (Intel Xeon), summing to 94 s.", "BoltzTraP2, band interpolation and Boltzmann transport (8 atoms, 5 bands, 817 irreducible k-points): 25 s on 4 vCPUs (Intel Xeon).", "Together these used 27 vCPU-minutes."]}}